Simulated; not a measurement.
{"formula": "C6H6CuN8O4", "space_group": "P2_1/c", "property": "surface energy and band edges", "of": {"face": "(1 0 -1)", "termination": "H (out of NH), with H (out of COH) at 0.25 Å, C (out of COH) at 0.76 Å, N (out of CN2) at 1.18 Å, C at 1.29 Å, N at 1.40 Å, OH at 1.68 Å, CN (out of CN2) at 2.10 Å, NH at 2.23 Å, OH (out of COH) at 2.44 Å, Cu at 2.73 Å, CO (out of COH) at 3.03 Å, N (out of NH) at 3.23 Å and CN2 at 3.38 Å beneath it as cut"}, "method": {"name": "r²SCAN+rVV10 on a slab, with HSE06 for the band edges that are marked so", "program": "dft"}, "notes": ["The cut isn't flat, but goes round some atoms.", "The cut breaks 1.8 Cu–N (1.97 Å) bonds per nm², for the two new faces together.", "The slab is bare and stoichiometric. A learned potential (PET-OMat) chose its cut and starting positions, from which r²SCAN+rVV10 relaxed it, with its middle held.", "The remaining notes are on the crystal's structure and ground state.", "Without a U, the gap in r²SCAN+rVV10 of a compound with moments on an open d shell can be several times too narrow.", "r²SCAN+rVV10 can choose the wrong magnetic order, or give one to a crystal that really has none."], "caution": "Some of these results are doubtful; see the notes after them.", "structure": {"cell": {"a": 4.682, "b": 11.796, "c": 9.11, "beta": 101.73}, "sites": [["Cu", "2a", 0, 0, 0], ["C", "4e", 0.1835, 0.2188, 0.0435], ["C", "4e", 0.3212, 0.1718, 0.4986], ["C", "4e", 0.3282, 0.6119, 0.7704], ["O", "4e", 0.0827, 0.2154, 0.1582], ["O", "4e", 0.1822, 0.1385, 0.9498], ["N", "4e", 0.2768, 0.0108, 0.6654], ["N", "4e", 0.3237, 0.5303, 0.6709], ["N", "4e", 0.4271, 0.1001, 0.6273], ["N", "4e", 0.4294, 0.5309, 0.2868], ["H", "4e", 0.1612, 0.6752, 0.7738], ["H", "4e", 0.1579, 0.1246, 0.4194], ["H", "4e", 0.5019, 0.1917, 0.4443]], "relaxed_in": "r²SCAN+rVV10", "starting_structure": "a measured one from the Crystallography Open Database", "slab": {"atoms": 250, "thickness_A": 22.3, "surface_cell": {"a": 9.36, "b": 11.8, "gamma": 90.0}}}, "values": {"surface_energy_J_per_m2": null, "ionisation_energy_eV": null, "electron_affinity_eV": null}, "ground_state": {"method": "r²SCAN+rVV10", "program": "dft", "energy_above_hull_meV_per_atom": 303, "magnetic_order": "ferromagnetic", "kind_of_order_is_decided_in_this_method": false}, "notes_on_the_results": {"notes": ["The slab, or the cell that it's set against, may not have kept the crystal's state of spins and orbitals, since the slab has under a quarter of that cell's gap. So its figures are unreliable, and none is given as a value.", "The remaining notes are on the crystal's structure and ground state.", "Its volume ends 6% smaller than in the measured structure from which it began. The calculation leaves out thermal and zero-point expansion.", "The magnetic order is undecided, since the lowest states are too close to rank with confidence."], "on_the_method": {"known_error": "None applies, since it gives no value."}}, "run_times": {"this_property": ["The learned potential PET-OMat, first guess at the structure, which DFT may not use (50 atoms): 17 s on 4 vCPUs (Intel Xeon).", "The learned potential PET-OMat, screening and relaxations of candidate slabs, 6 runs: from 9 s (at most 96 atoms) to 30 min (at most 200 atoms, 13 faces) on 16 vCPUs, summing to 52 min.", "r²SCAN+rVV10 relaxation in a fixed cell, 8 runs (spin-polarised, cell with vacuum): from 2.8 min (100 atoms, 8 k-points, 13 steps) to 9.7 min (150 atoms, 4 k-points, 18 steps) on 16 vCPUs, summing to 51 min.", "r²SCAN+rVV10 single point, 16 runs (spin-polarised): from 14 s (50 atoms, 28 k-points) to 4.3 min (250 atoms, 9 k-points, cell with vacuum) on 16 vCPUs (AMD EPYC), summing to 24 min.", "r²SCAN+rVV10 single point with band energies, 5 runs (spin-polarised): from 10 s (50 atoms, 20 k-points, bands at 1 k-point) to 8.7 min (250 atoms, 6 k-points, bands at 12 k-points, cell with vacuum) on 16 vCPUs (AMD EPYC), summing to 26 min.", "HSE06 single point with band energies (50 atoms, 20 k-points, bands at 2 k-points, spin-polarised): 65 s on 16 vCPUs (AMD EPYC).", "HSE06 single point, 4 runs (spin-polarised, cell with vacuum): from 8.3 min (100 atoms, 8 k-points) to 19 min (150 atoms, 4 k-points) on 16 vCPUs, summing to 48 min.", "Together these used 54 vCPU-hours.", "These runs were for 4 cuts of its faces together."]}}